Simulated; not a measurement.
{"formula": "Ti6NiS2", "space_group": "P-62m", "property": "plasma frequency and Fermi velocity", "method": {"name": "r²SCAN", "program": "The DFT code and BoltzTraP2 26.3.1", "known_error": "In our tests on 28 metals, its plasma frequencies missed the measured ones by 13% in the median and were mostly too high, most of all in the magnets Fe and FeSn, at 1.7 and 2.6 times the measured."}, "notes": ["BoltzTraP2 interpolated the bands from 154 irreducible k-points. The sums over the Fermi surface are at 300 K, without spin–orbit coupling. The plasma frequency is Drude's, unscreened. All electrons are taken to have one mean free path λ, which isn't calculated. Correlations that make electrons heavier are left out."], "caution": "Some of these results are doubtful; see the notes after them.", "structure": {"cell": {"a": 6.687, "c": 3.359}, "sites": [["Ti", "3f", 0.4178, 0, 0], ["Ti", "3g", 0.7456, 0, 0.5], ["Ni", "1a", 0, 0, 0], ["S", "2d", "1/3", "2/3", 0.5]], "relaxed_in": "r²SCAN", "starting_structure": "a calculated one from the Open Quantum Materials Database"}, "values": {"plasma_frequency_eV": 2.75, "rms_fermi_velocity_1e5_m_per_s": 3.02, "resistivity_times_mean_free_path_1e-16_ohm_m2": 20.4, "lowest_plasma_frequency_eV": 1.32, "highest_plasma_frequency_eV": 4.39, "resistivity_times_mean_free_path_along_best_axis_1e-16_ohm_m2": 8.19, "resistivity_times_mean_free_path_along_worst_axis_1e-16_ohm_m2": 80.3}, "ground_state": {"method": "r²SCAN", "program": "dft", "energy_above_hull_meV_per_atom": 33, "magnetic_order": "none"}, "notes_on_the_results": {"notes": ["The plasma frequency is 1.32 eV in the ab plane and 4.39 along c, with a root mean square of 2.75. On their own k-mesh, these sums have 0.46 states per eV and atom at the Fermi level.", "The resistivity times λ is 80.3 × 10⁻¹⁶ Ω m² in the ab plane and 8.19 along c, with a harmonic mean of 20.4.", "Its free electrons move almost only along one direction. Such a metal often opens a gap by a Peierls distortion, which needs a larger cell or less symmetry than the relaxation allows."]}, "run_times": {"this_property": ["r²SCAN single point with band energies, 2 runs (9 atoms, 432 k-points): 22 s (bands at 64 k-points) and 30 s (bands at 154 k-points) on 4 vCPUs (AMD EPYC).", "r²SCAN single point with band energies (9 atoms, 432 k-points, bands at 320 k-points): 18 s on 16 vCPUs (AMD EPYC).", "BoltzTraP2, band interpolation and Boltzmann transport, 2 runs (9 atoms, 8 bands): 3 s (64 irreducible k-points) and 3 s (154 irreducible k-points) on 4 vCPUs (AMD EPYC).", "Together these used 8.7 vCPU-minutes."]}}